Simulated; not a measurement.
{"step": "SiH2SiH2* → 2 SiH2*", "face": "hexagonal MoSi₂(10-11)", "about": "Part of a network of reactions for the thermal atomic layer deposition of MoSi2 on itself. The slab was cut from the crystal at rev-vdW-DF2's lattice (a = 4.612, c = 6.600 Å), and is 6.8 Å thick, with its lowest 45% of atoms held and Si outermost. In rev-vdW-DF2 it had the lowest surface energy, by only 0.7%, of 24 endings of 6 low-index faces that aren't polar, each in its smallest cell, at chemical potentials midway between those of the film's equilibria with its two neighbouring solids. In rev-vdW-DF2's tests of this slab with Cl, CO and an adatom, a finer k-mesh than the energies' moved an energy of adsorption by up to 0.02 eV (1.5%), a wider cell (where the site was the same) by 0.02 eV (1.3%), and more held layers by 0.03 eV (2.0%), where the percentages are of those energies' mean size. The solid MoSi2 of a cycle's reactions is the usual form, against which this one's static energy is +0.028 eV an atom in rev-vdW-DF2. The film is taken to be this form of the crystal, though it may grow in another, or be amorphous.", "method": "Plane-wave PAW DFT in our DFT code. rev-vdW-DF2 made the structures and vibrations, from starts that learned potentials proposed, and r²SCAN+rVV10, optB88-vdW and RPBE are single points on those structures. optB88-vdW is close kin to rev-vdW-DF2, so their agreement shows little, and RPBE has no dispersion, so it binds large fragments too weakly. A star marks what is adsorbed. Each fragment is alone in its cell on a clean face, where a film that grows is crowded and rough. Energies are electronic, with no zero-point energy unless they say so. The slab is Mo18Si42, with its lowest 27 atoms held, in a cell of 1.07 nm² by 22.5 Å, with a dipole correction. Its k-mesh is 2×2 shifted for structures and 3×3 for energies, which are extrapolated from a Gaussian smearing of 0.2 eV. Each energy had a search for lower electronic states. rev-vdW-DF2's also tested for a magnet, and the other methods have spin only where it found one. Wavenumbers are with the slab held still, so by the reduced mass the stretch of a bond to one of its atoms is too low, by up to about half where that atom is much the lighter. Reactants and products are each at their lowest found, and apart, from runs that aren't among those timed here. Atoms count as bonded within 1.22 times the sum of their covalent radii plus 0.1 Å, and hollows of different stacking aren't told apart.", "search": "The learned potential PET-MAD began 18 scans and 40 guesses with the bonds half made, and refined the lowest, which it also tried at 24 other places. Another learned potential climbed from 32 copies of the lowest tops. DFT tried 4 of the lowest paths, and a lower one may exist. Moves between sites and conformers are taken to be faster than the step. One calculator jumped between all these structures, which is the likely cause of any warning on its trajectory's energy.", "known_errors": ["Against 15 barriers of small molecules on Ru, Rh, Ir and NiAl, derived from measurements (three are those of functionals that match molecular beams, one of them RPBE), the mean absolute error was 0.41 eV (46% of the mean size) in rev-vdW-DF2, 0.50 (55%) in r²SCAN+rVV10, 0.35 (39%) in optB88-vdW and 0.16 (18%) in RPBE. On average rev-vdW-DF2 put the 7 from the gas 0.56 eV (77%) too low, the 5 splittings on the surface 0.29 eV (31%) too low and the 3 recombinations 0.28 eV (22%) too high. In rev-vdW-DF2, 29 differences between them of over 0.2 eV (0.87 on average) were 58% off, and 86% had the right sign. So rev-vdW-DF2 missed our pass mark (0.2 eV and 25%, with differences under 50% off and 85% right in sign). RPBE met it. Trends between faces are barely tested. No measured case had a halogen, a precursor or a large ligand, or was on Mo or a silicide.", "A random 162 steps were searched again on PET-MAD alone, about three times as hard and from another seed. In rev-vdW-DF2 its top was over 0.1 eV lower (about 14% of a typical barrier) in 24, and that much higher in 11. Only 10 of the lower ones were converged saddles that lead to the products, and those were at most 0.5 eV lower.", "As a test of the program alone, VASP made r²SCAN+rVV10 single points on the same structures for 1099 steps of smaller fragments without spin. Its barriers differed from our DFT code's by a mean 0.004 eV (0.6% of their mean size), and by at most 0.03."], "outcome": "The top is a saddle that was converged on DFT's forces, with a negative curvature along its mode. DFT relaxations from its two sides gave the structures before and after it. Those could stop at 0.05 eV/Å, so either may be a shelf and no true minimum.", "top_above_the_reactants_eV": {"rev-vdW-DF2": 0.5, "r²SCAN+rVV10": 0.52, "optB88-vdW": 0.42, "RPBE": 0.24, "range": "0.28 eV, 67% of their mean size (0.10 eV without RPBE)"}, "reaction_energy_eV": {"rev-vdW-DF2": -0.31, "r²SCAN+rVV10": -0.27, "optB88-vdW": -0.19, "RPBE": -0.35, "range": "0.16 eV, 57% of their mean size (0.12 eV without RPBE)", "signs": "agree"}, "rates": {"about": "By transition-state theory, at kT/h over the highest in free energy of the top and the two sides, with no tunnelling, diffusion or count of equivalent paths. Where two fragments meet, a constant is per site, and is to be multiplied by both coverages. The adsorbate's atoms vibrate harmonically on a rigid slab, with imaginary modes and those under 50 cm⁻¹ raised to that, which understates the entropy of what is loosely bound.", "°C": [200, 300, 400], "forward": {"rev-vdW-DF2_zero_point_change_to_the_top_eV": 0.02, "rev-vdW-DF2_prefactor_over_the_top_at_300_°C_per_s": "1.2e+13", "log10_rate_constant_per_s": {"rev-vdW-DF2": [7.5, 8.5, 9.2], "r²SCAN+rVV10": [7.3, 8.4, 9.1], "optB88-vdW": [8.3, 9.2, 9.8], "RPBE": [10.3, 10.9, 11.2], "range": [3.0, 2.5, 2.1], "range_without_RPBE": [1.0, 0.8, 0.7]}}, "backward": {"rev-vdW-DF2_zero_point_change_to_the_top_eV": 0.08, "rev-vdW-DF2_prefactor_over_the_top_at_300_°C_per_s": "6.2e+12", "log10_rate_constant_per_s": {"rev-vdW-DF2": [3.3, 5.0, 6.1], "r²SCAN+rVV10": [3.5, 5.2, 6.3], "optB88-vdW": [5.4, 6.7, 7.6], "RPBE": [5.7, 6.9, 7.8], "range": [2.4, 1.9, 1.7], "range_without_RPBE": [2.1, 1.7, 1.5]}}}, "in_rev-vdW-DF2": {"apart": {"SiH2SiH2*": "Si to 1 Mo and 1 Si (×2); H to 1 Mo; H to 1 Si", "SiH2*": "Si to 2 Mo and 2 Si; H to 1 Mo"}, "along_the_path": {"before": {"eV_against_the_top_on_the_structures_mesh": -0.01, "parting_Si1–Si4_Å": 2.44, "bonded": "Si to 1 Mo and 1 Si; Si to 2 Si"}, "top": {"eV_against_the_top_on_the_structures_mesh": 0.0, "parting_Si1–Si4_Å": 2.62, "bonded": "Si to 1 Mo and 1 Si; Si to 2 Si"}, "after": {"eV_against_the_top_on_the_structures_mesh": -0.26, "parting_Si1–Si4_Å": 4.0, "bonded": "Si to 1 Mo and 2 Si; Si to 2 Si"}}, "at_the_top": {"bonds_to_the_slab_Å": {"Si1–Si(s)": [2.45], "Si1–Mo(s)": [2.57], "Si4–Si(s)": [2.34, 2.6]}, "own_bonds_Å": {"Si1–H2": 1.5, "Si1–H3": 1.5, "Si1–Si4": 2.62, "Si4–H5": 1.5, "Si4–H6": 1.49}, "bader_charge_e": 0.03, "bader_charges_e": {"Si1": 1.27, "H2": -0.62, "H3": -0.64, "Si4": 1.24, "H5": -0.61, "H6": -0.63}, "work_function_eV": {"clean": 5.07, "with_it": 4.75}, "d_band_centre_of_the_bonded_atoms_when_clean_eV": -0.1, "largest_move_of_a_slab_atom_Å": 0.23, "wavenumbers_cm-1": "11 86 149 218 285 307 400 427 496 519 564 594 886 901 2072 2096 2117 2151", "structure_Å": "Si1 0.00 0.00 1.35; H2 -0.03 1.22 2.23; H3 0.57 -1.12 2.18; Si4 -2.55 -0.17 1.95; H5 -2.55 0.90 2.99; H6 -3.12 -1.43 2.51; Mo(s) 0.52 0.20 -1.16; Si(s) -1.47 -1.25 -0.16; Si(s) -3.39 0.72 -0.05"}}, "doubts": ["Some of these results are doubtful; see the notes after them."], "notes_on_the_results": {"doubts": ["On a rigid slab the saddle has no imaginary mode, so its lowest one is left out of the rates."]}, "run_times": ["a search for a fragment's poses with the learned potential PET-MAD (66 atoms): 142 s on 16 vCPUs (Intel Xeon).", "a search for a step's saddles with the learned potential PET-MAD (66 atoms): 2,111 s on 16 vCPUs (Intel Xeon).", "rev-vdW-DF2 search for a saddle and its ends in our DFT code, with the learned potential PET-MAD choosing the steps, 2 runs (66 atoms): 293 to 336 s each on 16 vCPUs (AMD EPYC, Intel Xeon).", "rev-vdW-DF2 relaxation of a slab in our DFT code (60 atoms): 35 s on 16 vCPUs (Intel Xeon).", "rev-vdW-DF2 single point on a slab in our DFT code, with a search for lower electronic states, 3 runs (60 to 66 atoms): 17 to 250 s each on 16 vCPUs (AMD EPYC, Intel Xeon).", "r²SCAN+rVV10 single point on a slab in our DFT code, with a search for lower electronic states, 2 runs (60 to 66 atoms): 61 to 100 s each on 16 vCPUs (AMD EPYC, Intel Xeon).", "optB88-vdW single point on a slab in our DFT code, with a search for lower electronic states, 2 runs (60 to 66 atoms): 23 to 101 s each on 16 vCPUs (AMD EPYC, Intel Xeon).", "RPBE single point on a slab in our DFT code, with a search for lower electronic states, 2 runs (60 to 66 atoms): 20 to 34 s each on 16 vCPUs (AMD EPYC, Intel Xeon).", "searches for saddles and their ends with a learned potential, and not DFT (66 atoms): 20 s on one shared H100.", "rev-vdW-DF2 force constants of an adsorbate by finite differences in our DFT code (66 atoms): 270 s on 16 vCPUs (AMD EPYC)."]}